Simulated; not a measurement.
{"property": "adsorption energy beyond DFT", "adsorbate": "Hacac", "adsorbate_name": "acetylacetone (enol)", "adsorbate_formula": "C5H8O2", "surface": "α-quartz SiO₂(0001) with 9.7 geminal silanols per nm²", "series": ["Adsorption of the β-diketones on α-quartz SiO₂(0001) with 9.7 geminal silanols per nm², changing the end groups", "Adsorption of Hacac on hydroxylated SiO₂, changing its form and face", "Adsorption of Hacac on α-quartz SiO₂(0001), changing how the surface is ended"], "definition": "The energy of the slab with one adsorbate, less those of the relaxed clean slab and the free adsorbate, so that a negative one means binding. It has no zero-point, thermal or spin–orbit term.", "slab": "The slab was cut from the bulk crystal, with five planes of Si. Its lowest layers are held at the bulk's places, and their cut bonds are capped with OH. Its top was annealed with the learned potential PET-MAD-S 1.6, and r²SCAN+rVV10 then chose among several forms. Its cell has 35 Si, 84 O and 28 H, and one adsorbate on one side, which is 0.70 per nm².", "structures": "A value beyond DFT is from single points on r²SCAN+rVV10's lattice and structures, and not at its own minimum. The structure with the adsorbate is the lowest found in which it stays whole, from poses that learned potentials proposed. No atom of it is within bonding distance of the surface. It accepts 1 hydrogen bond.", "methods": {"RPA": "Exact exchange and the RPA's correlation on PBEsol's orbitals, with PAW, cutoffs of 570 eV for the orbitals and 200 eV for the response, and the DFT code's own corrections for that cutoff and for the mesh. It takes the whole slab, without spin, in a cell 24 Å high, with the Γ point, and the free adsorbate in a box. rSE adds renormalised single excitations.", "CCSD(T)-corrected": "The slab's value in RPA+rSE, plus CCSD(T)'s less RPA+rSE's on the slab's atoms that lie round the adsorbate, which are cut alike from the clean slab. With H on their 13 cut bonds they make a cluster of 6 separate pieces, 2 × H4O3Si, H4O2Si, 2 × H4OSi and H2O. CCSD(T) is MP2, extrapolated from triple- and quadruple-zeta sets with half of the counterpoise correction, plus its difference from MP2 in the smaller set, with frozen cores, frozen natural orbitals and a tolerance of 1 meV. The sets are correlation-consistent, with diffuse functions on O. The cluster's RPA is extrapolated like its MP2, and its functionals take the larger set.", "the functionals": "Plane-wave PAW DFT, with a dipole correction and Gaussian smearing of 0.01 eV, extrapolated to none. r²SCAN+rVV10 relaxed the slabs at a cutoff of 570 eV with the Γ point. rev-vdW-DF2, RPBE-D3, HSE06-D3 and ωB97M-V are self-consistent single points on those structures, at 510 eV (570 for ωB97M-V). D3 is the dftd3 library's, with zero damping for RPBE and Becke–Johnson damping for HSE06. The free adsorbate is in a box, at Γ, relaxed from a conformer that the learned potential OrbMol chose. The DFT code's cutoffs are the middle of a smooth edge, and its single points have its search for lower electronic states. The slab's runs have no spin, and that with the adsorbate was tested for a magnetic state."}, "known_errors": {"beyond DFT": "Against 14 measured energies of small molecules on hydroxylated silica, CCSD(T)-corrected erred by 0.43 eV (79%) on average, nearly all by binding too strongly, which missed our marks; r²SCAN+rVV10 erred by 0.51 eV (95%) in the same cases. All but one set a powder against the best site of one patch of glass, which is a hollow or a strained Si. In tests of convergence alone, a finer mesh or a higher response cutoff moved the RPA by 0.01 eV (1%) on average. A larger cluster moved the corrected value by 0.01 eV (1%). It also keeps the difference between RPA+rSE in plane waves and in Gaussians, which was 0.02 eV (2%) on average and 0.09 eV at most.", "the functionals": "Against 14 measured energies of small molecules on hydroxylated silica, r²SCAN+rVV10 failed our check. It missed them by 0.51 eV on average (95% of their mean), mostly binding too strongly, and changes between like cases by 0.30 eV (326%). The other methods' errors in the energies were 83% in rev-vdW-DF2, 78% in RPBE-D3, 101% in HSE06-D3 and 93% in ωB97M-V. All but one of those cases set a powder against the best site of a small patch of glass, which has deep hollows and strained Si. They leave out additions across a Si–O bond, by a rule made after the first results. On quartz, the one crystal, r²SCAN+rVV10's error was 5%. In 76 adsorptions of molecules on silicon and, less often, its oxide and nitride, mostly weak ones, the mean differences from our values corrected to CCSD(T) were 8% (0.05 eV) for r²SCAN+rVV10, 10% for rev-vdW-DF2, 12% for ωB97M-V, 15% for RPBE-D3 and 17% for HSE06-D3. In 70 random cases, two searches that were at least as thorough as this one differed by over 0.05 eV in five (by up to 1.2 eV, or about 50%), and in a sixth only one of them found a minimum with the molecule whole. So a lower structure is missed in a few per cent or more. In 25 cases, 1.3 to 2 times the area moved the energy by 0.02 eV on average (1%), and 0.19 at most. In 27 cases on nine crystalline faces, a slab half as thick again moved it by 0.01 eV on average (1%) and 0.08 at most, but on rutile TiO₂(110) the thickness moved it by up to 0.3 eV (12%)."}, "adsorption_energy_eV": {"CCSD(T)-corrected": -0.57, "RPA+rSE": -0.61, "RPA": -0.47, "r²SCAN+rVV10": -0.67, "rev-vdW-DF2": -0.6, "RPBE-D3": -0.51, "HSE06-D3": -0.65, "ωB97M-V": -0.65}, "agreement": "All the methods agree on the sign.", "by_how_much_each_binds_more_than_that_CCSD(T)_value_percent": {"RPA+rSE": 7, "RPA": -18, "r²SCAN+rVV10": 18, "rev-vdW-DF2": 5, "RPBE-D3": -11, "HSE06-D3": 14, "ωB97M-V": 14}, "parts_of_RPA+rSE_eV": {"without_correlation": 0.28, "RPA_correlation": -0.75, "single_excitations": -0.14}, "the_cluster": {"adsorption_energy_on_it_alone_eV": {"r²SCAN+rVV10": -0.23, "ωB97M-V": -0.19, "Hartree–Fock": 0.36, "MP2": -0.16, "RPA": -0.08, "RPA+rSE": -0.19, "CCSD(T)": -0.15}, "the_slab's_CCSD(T)_value_with_r²SCAN+rVV10_in_place_of_RPA+rSE_eV": -0.6, "whole_counterpoise_correction_of_extrapolated_MP2_eV": 0.019, "largest_T1_diagnostic": 0.016, "structure": {"about": "In Å, with z along the outward normal. The cluster's last 13 H are its caps.", "adsorbate": ["C 0.00 0.00 0.00", "C 0.40 -1.44 -0.10", "O 1.54 -1.72 -0.56", "C -0.48 -2.46 0.34", "C -0.13 -3.79 0.20", "C -1.01 -4.92 0.56", "O 1.04 -4.14 -0.29", "H 0.48 0.58 -0.79", "H 0.35 0.39 0.96", "H -1.08 0.13 -0.05", "H -1.45 -2.21 0.72", "H -0.54 -5.51 1.34", "H -1.98 -4.58 0.89", "H -1.12 -5.57 -0.31", "H 1.52 -3.26 -0.49"], "cluster": ["O 0.91 -3.77 -4.04", "O -0.01 0.96 -4.05", "Si -0.33 -4.70 -3.60", "Si -1.30 0.10 -3.59", "Si 4.28 -6.26 -3.58", "Si 3.44 -1.46 -3.54", "Si 2.46 3.29 -3.57", "O -1.32 -3.87 -2.59", "O -2.20 1.06 -2.60", "O 3.37 -5.35 -2.56", "O 2.72 -0.46 -2.48", "O -0.36 -8.57 -2.60", "H -2.27 -4.07 -2.66", "H -3.15 0.87 -2.60", "H 2.41 -5.54 -2.54", "H 2.24 -0.87 -1.71", "H -1.32 -8.76 -2.62", "O -0.72 -1.19 -2.85", "O 4.13 -2.75 -2.82", "O 3.24 2.09 -2.83", "O 0.40 -5.96 -2.91", "H -1.12 -2.07 -2.75", "H 3.72 -3.62 -2.69", "H 2.90 1.17 -2.65", "H -0.01 -6.84 -2.74", "H 1.19 -3.25 -4.80", "H 0.26 1.47 -4.82", "H -1.14 -5.01 -4.81", "H -2.13 -0.17 -4.79", "H 3.44 -6.59 -4.75", "H 5.43 -5.43 -4.02", "H 4.96 -7.40 -2.92", "H 2.51 -1.78 -4.66", "H 4.59 -0.72 -4.10", "H 1.61 2.92 -4.73", "H 3.58 4.14 -4.04", "H 1.62 4.11 -2.66", "H 0.19 -9.09 -3.19"]}}, "run_times": ["r²SCAN+rVV10 and ωB97M-V on capped clusters or the free adsorbate, in a quadruple-zeta basis, in the DFT code (53 atoms): 13 s on one H100.", "r²SCAN+rVV10 and ωB97M-V on capped clusters or the free adsorbate, in a quadruple-zeta basis, in the DFT code (15 atoms): 6 s on 16 vCPUs (AMD EPYC).", "MP2 on capped clusters or the adsorbate, in triple- and quadruple-zeta bases, in the DFT code (53 atoms): 166 s on one H100.", "MP2 on capped clusters or the adsorbate, in triple- and quadruple-zeta bases, in the DFT code (15 atoms): 9 s on 16 vCPUs (AMD EPYC).", "the RPA on PBEsol's orbitals, for capped clusters or the adsorbate, in triple- and quadruple-zeta bases, in the DFT code (38 atoms): 115 s on one H200.", "the RPA on PBEsol's orbitals, for capped clusters or the adsorbate, in triple- and quadruple-zeta bases, in the DFT code (15 atoms): 10 s on 16 vCPUs (AMD EPYC).", "CCSD(T) on capped clusters or the free adsorbate, in a triple-zeta basis, in the DFT code (53 atoms): 45 s on one H100.", "CCSD(T) on capped clusters or the free adsorbate, in a triple-zeta basis, in the DFT code (15 atoms): 22 s on 16 vCPUs (AMD EPYC).", "the RPA on PBEsol's orbitals, in the DFT code (162 atoms): 73 s on one H200.", "the RPA on PBEsol's orbitals, in the DFT code (147 atoms): 77 s on one H100.", "the RPA on PBEsol's orbitals, for the free adsorbate, in the DFT code (15 atoms): 66 s on one H100."]}